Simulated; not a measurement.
{"material": "NbTe₂ on SiGe(110)", "family": "metallic compounds on silicon and germanium", "design": {"semiconductor": "SiGe", "face": "(110)", "contact": "NbTe2"}, "name": "NbTe₂ on SiGe(110)", "semiconductor": "SiGe", "semiconductor_face": "(110)", "contact": "NbTe2", "contact_structure": "relaxed from COD 2310357", "contact_space_group": "C2/m", "spin": "none, so any magnetic order is left out", "terminating_element": null, "segregated_element": null, "method": "Periodic cells of alternating semiconductor and contact, each with two interfaces and its own orientation of the contact, which takes the strain. The learned potential PET-MAD chose each cell's endings and arrangement. Our DFT code then relaxed all but the semiconductor's middle in r²SCAN (PAW, 480 eV). A barrier joins r²SCAN's Fermi level to the bulk's HSE06 band edges through the electrostatic potential in that middle, with spin–orbit coupling in the valence edge. It and the interface energy are means of the cell's two interfaces. The interface energy is against the bulk semiconductor and the strained contact, whose strain energy is the learned potential's, at the chemical potentials given, which are in the middle of any range that is left free, and against the pure element for any added atoms. That with no reservoir has each cell at the potentials that favour it least, of those that the two crystals allow. A relaxation has settled once its forces are under 0.12 eV/Å and the next step promises under 0.03 eV, or once they are under 0.35 eV/Å and two steps have gained under 0.03 eV.", "check_against_measurements": {"summary": "This method failed its comparison with measurements on such contacts. Against published barriers of 12 compound contacts on Si and Ge, half of them sputtered nitrides and most with one reading, it was 0.30 eV off (root mean square). The difference between two contacts was 0.36 eV off, which is worse than the 0.26 eV of predicting none, and had the right sign in only 7 of 18 pairs that differ by 0.2 eV or more. Three of the nitrides, including the worst miss, had an amorphous layer at the interface, which the calculation lacks, but it fails without them too. SiGe and interface energies are unchecked. So these values are this method's, and aren't known to be a real contact's.", "properties": {}}, "notes": ["with one cell, the barrier is that of the arrangement found, and another search could give a different one", "every interface is clean and at 0 K; the search lets the outer 3 to 4 Å of each crystal mix, which for a reactive metal can take up most or all of the contact, as that may be only 11 Å thick", "the search is short and can miss the lowest arrangement, and the barriers have no image lowering or band bending", "the k-mesh is shifted to leave out the zone's centre, so states at a band's very edge aren't sampled; a negative barrier means that the Fermi level lies in the band, and its size is rough", "VASP supplied the band edges' small steps from the k-mesh to the true extrema, and the spin–orbit shift", "SiGe is an ordered crystal, which stands for the alloy with equal parts"], "electron_barrier_eV": 0.65, "hole_barrier_eV": 0.38, "hse06_band_gap_eV": 1.03, "interface_energy_J_per_m2": 0.98, "interface_energy_with_no_reservoir_J_per_m2": 0.98, "values_are": "means over the cells", "cells_without_a_result": 0, "barrier_standard_error_eV": 0.14, "barrier_standard_error_is": "from the 0.14 eV by which such a contact's cells usually scatter", "chemical_potentials_against_the_elements_eV": {"Si": 0.01, "Ge": 0.01, "Nb": -0.81, "Te": -0.4}, "cells": [{"contact_face": "(001)", "contact_strains_percent": [3.9, 0.1], "area_angstrom2": 87.0, "formula": "Ge52Nb21Si52Te42", "electron_barrier_eV": 0.65, "hole_barrier_eV": 0.38, "interface_energy_J_per_m2": 0.98, "k_mesh": [4, 4, 1], "largest_force_eV_per_angstrom": 0.078, "relaxation_settled": true, "thickest_mixed_layer_angstrom": 0.0, "contact_atoms": 63, "contact_atoms_over_3.6_angstrom_from_the_semiconductors": 45, "structure_from_the_learned_potential": {"lattice_angstrom": [[7.841, 5.545, 0.0], [-7.841, 5.545, 0.0], [2.385, -3.693, 46.15]], "species": ["Te", "Te", "Te", "Nb", "Nb", "Nb", "Nb", "Nb", "Nb", "Te", "Te", "Te", "Te", "Te", "Te", "Si", "Si", "Si", "Ge", "Si", "Ge", "Ge", "Ge", "Ge", "Si", "Ge", "Ge", "Si", "Si", "Ge", "Si", "Si", "Si", "Ge", "Si", "Si", "Ge", "Ge", "Ge", "Si", "Si", "Si", "Si", "Ge", "Ge", "Ge", "Ge", "Si", "Si", "Si", "Si", "Ge", "Ge", "Ge", "Ge", "Si", "Si", "Si", "Si", "Ge", "Ge", "Ge", "Ge", "Si", "Si", "Si", "Si", "Ge", "Ge", "Ge", "Ge", "Si", "Si", "Si", "Si", "Ge", "Ge", "Ge", "Ge", "Si", "Si", "Si", "Si", "Ge", "Ge", "Ge", "Ge", "Si", "Si", "Si", "Si", "Ge", "Ge", "Ge", "Ge", "Ge", "Ge", "Ge", "Si", "Si", "Ge", "Si", "Si", "Si", "Ge", "Si", "Si", "Ge", "Ge", "Si", "Ge", "Ge", "Ge", "Ge", "Si", "Ge", "Si", "Si", "Si", "Te", "Te", "Te", "Te", "Te", "Te", "Nb", "Nb", "Nb", "Nb", "Nb", "Nb", "Te", "Te", "Te", "Te", "Te", "Te", "Te", "Te", "Te", "Te", "Te", "Te", "Nb", "Nb", "Nb", "Te", "Te", "Te", "Nb", "Nb", "Nb", "Te", "Te", "Te", "Nb", "Nb", "Nb", "Te", "Te", "Te", "Te", "Te", "Te", "Te", "Te", "Te"], "cartesian_positions_angstrom": [[0.1, 10.862, -17.06], [-0.166, 7.074, -17.052], [0.022, 3.465, -16.992], [-2.06, 9.111, -16.891], [-1.984, 1.594, -16.7], [-2.155, 5.151, -16.725], [-0.731, 10.574, -14.456], [-0.903, 3.568, -14.396], [-1.123, 7.237, -14.434], [1.379, 8.672, -14.378], [4.706, 3.555, -14.36], [1.275, 1.633, -13.979], [5.056, 6.947, -14.051], [-3.091, 5.315, -14.057], [0.975, 5.448, -13.615], [-1.966, 2.848, -11.902], [-1.703, 8.081, -11.864], [1.808, 8.676, -11.825], [-0.198, 9.97, -11.798], [1.912, 2.557, -11.676], [4.025, 3.744, -11.676], [-3.911, 4.23, -11.658], [0.105, 4.094, -11.568], [1.981, 6.99, -9.999], [3.917, 5.53, -9.998], [5.874, 6.958, -9.905], [-1.903, 6.936, -9.768], [-0.062, 11.093, -9.74], [0.041, 5.586, -9.722], [-5.904, 6.835, -9.688], [-3.875, 5.591, -9.72], [1.97, 8.292, -7.923], [-1.968, 2.768, -7.889], [3.925, 4.214, -7.918], [-1.97, 8.336, -7.837], [1.984, 2.788, -7.825], [-0.002, 9.683, -7.82], [0.015, 4.147, -7.81], [-3.916, 4.144, -7.819], [-3.922, 5.542, -5.871], [0.012, 0.0, -5.877], [-0.005, 5.554, -5.872], [3.921, 5.549, -5.905], [1.962, 6.939, -5.913], [-1.972, 6.937, -5.882], [5.889, 6.931, -5.904], [-5.868, 6.936, -5.873], [-1.96, 8.317, -3.921], [1.96, 2.772, -3.921], [1.96, 8.317, -3.921], [-1.96, 2.772, -3.921], [-3.921, 4.158, -3.921], [0.0, 9.703, -3.921], [0.0, 4.158, -3.921], [3.921, 4.158, -3.921], [0.0, 0.0, -1.96], [3.921, 5.545, -1.96], [-3.921, 5.545, -1.96], [0.0, 5.545, -1.96], [-1.96, 6.931, -1.96], [-5.881, 6.931, -1.96], [1.96, 6.931, -1.96], [5.881, 6.931, -1.96], [1.96, 2.772, 0.0], [-1.96, 2.772, 0.0], [-1.96, 8.317, 0.0], [1.96, 8.317, 0.0], [0.0, 9.703, 0.0], [3.921, 4.158, 0.0], [-3.921, 4.158, 0.0], [0.0, 4.158, 0.0], [3.921, 5.545, 1.96], [0.0, 5.545, 1.96], [-7.841, 5.545, 1.96], [-3.921, 5.545, 1.96], [-5.881, 6.931, 1.96], [5.881, 6.931, 1.96], [-1.96, 6.931, 1.96], [1.96, 6.931, 1.96], [-1.96, 2.772, 3.921], [1.96, 8.317, 3.921], [1.96, 2.772, 3.921], [-1.96, 8.317, 3.921], [3.921, 4.158, 3.921], [0.0, 4.158, 3.921], [0.0, 9.703, 3.921], [-3.921, 4.158, 3.921], [-0.011, 5.544, 5.877], [-3.918, 5.54, 5.871], [3.919, 5.546, 5.907], [0.002, 0.007, 5.873], [5.88, 6.936, 5.912], [1.956, 6.93, 5.904], [-5.866, 6.932, 5.879], [-1.969, 6.934, 5.874], [-3.92, 4.141, 7.82], [0.005, 4.136, 7.819], [-0.012, 9.686, 7.809], [-1.985, 8.33, 7.827], [1.969, 2.786, 7.832], [3.918, 4.209, 7.921], [1.971, 8.31, 7.888], [-1.968, 2.743, 7.922], [-3.967, 5.591, 9.717], [-1.935, 6.83, 9.688], [0.063, 5.544, 9.738], [-0.046, 11.123, 9.722], [-5.942, 6.927, 9.762], [1.975, 6.95, 9.897], [3.93, 5.524, 10.001], [5.862, 6.989, 10.0], [-0.101, 9.627, 11.568], [3.819, 3.729, 11.672], [-3.924, 4.226, 11.652], [-1.909, 8.089, 11.68], [0.206, 4.42, 11.796], [-1.804, 3.126, 11.827], [1.701, 2.523, 11.856], [1.971, 8.389, 11.888], [6.874, 5.446, 13.61], [2.78, 6.94, 14.025], [-4.736, 5.309, 14.05], [-1.266, 7.173, 13.98], [3.138, 3.549, 14.357], [-1.369, 3.116, 14.374], [1.135, 1.675, 14.43], [0.909, 9.113, 14.398], [0.733, 5.03, 14.452], [-5.677, 5.153, 16.721], [1.994, 7.152, 16.694], [2.067, 3.57, 16.887], [-0.014, 9.015, 16.99], [-0.084, 5.324, 17.058], [0.174, 1.532, 17.043], [-3.764, 7.146, 17.529], [4.105, 5.369, 17.513], [-3.711, 3.347, 17.474], [1.909, 7.141, 19.656], [-5.886, 5.257, 19.649], [1.87, 3.46, 19.772], [-1.833, 1.579, 20.336], [-1.886, 5.283, 20.328], [-1.875, 9.0, 20.322], [-3.901, 7.158, 20.468], [3.941, 5.307, 20.473], [-3.881, 3.396, 20.463], [-4.892, 7.134, 22.961], [2.96, 5.305, 22.97], [-4.879, 3.442, 22.953], [5.116, 7.144, 23.064], [-2.731, 5.294, 23.066], [-2.732, 8.987, 23.076], [-0.58, 7.147, 23.162], [7.266, 5.285, 23.191], [-0.57, 3.443, 23.177], [-1.556, 7.159, 25.67], [6.274, 5.228, 25.683], [-1.55, 3.498, 25.679], [4.298, 7.139, 25.812], [-3.591, 5.312, 25.819], [4.218, 3.429, 25.806], [0.418, 1.572, 26.498], [0.521, 5.323, 26.372], [0.481, 8.985, 26.486], [-1.724, 7.215, 28.633], [6.103, 5.196, 28.673], [-1.688, 3.452, 28.621]]}, "structure_relaxed_in_r2scan": {"lattice_angstrom": [[7.841, 5.545, 0.0], [-7.841, 5.545, 0.0], [2.136, -3.693, 46.015]], "species": ["Te", "Te", "Te", "Nb", "Nb", "Nb", "Nb", "Nb", "Nb", "Te", "Te", "Te", "Te", "Te", "Te", "Si", "Si", "Si", "Ge", "Si", "Ge", "Ge", "Ge", "Ge", "Si", "Ge", "Ge", "Si", "Si", "Ge", "Si", "Si", "Si", "Ge", "Si", "Si", "Ge", "Ge", "Ge", "Si", "Si", "Si", "Si", "Ge", "Ge", "Ge", "Ge", "Si", "Si", "Si", "Si", "Ge", "Ge", "Ge", "Ge", "Si", "Si", "Si", "Si", "Ge", "Ge", "Ge", "Ge", "Si", "Si", "Si", "Si", "Ge", "Ge", "Ge", "Ge", "Si", "Si", "Si", "Si", "Ge", "Ge", "Ge", "Ge", "Si", "Si", "Si", "Si", "Ge", "Ge", "Ge", "Ge", "Si", "Si", "Si", "Si", "Ge", "Ge", "Ge", "Ge", "Ge", "Ge", "Ge", "Si", "Si", "Ge", "Si", "Si", "Si", "Ge", "Si", "Si", "Ge", "Ge", "Si", "Ge", "Ge", "Ge", "Ge", "Si", "Ge", "Si", "Si", "Si", "Te", "Te", "Te", "Te", "Te", "Te", "Nb", "Nb", "Nb", "Nb", "Nb", "Nb", "Te", "Te", "Te", "Te", "Te", "Te", "Te", "Te", "Te", "Te", "Te", "Te", "Nb", "Nb", "Nb", "Te", "Te", "Te", "Nb", "Nb", "Nb", "Te", "Te", "Te", "Nb", "Nb", "Nb", "Te", "Te", "Te", "Te", "Te", "Te", "Te", "Te", "Te"], "cartesian_positions_angstrom": [[0.114, 10.839, -17.01], [0.032, 7.09, -17.028], [0.083, 3.503, -16.934], [-1.977, 8.95, -16.805], [-1.913, 1.636, -16.592], [-2.027, 5.289, -16.646], [-0.729, 10.635, -14.378], [-0.886, 3.596, -14.357], [-1.089, 7.21, -14.401], [1.376, 8.716, -14.321], [4.778, 3.609, -14.273], [1.311, 1.62, -13.951], [5.043, 6.976, -13.955], [-3.06, 5.323, -13.981], [1.044, 5.447, -13.626], [-1.999, 2.873, -11.881], [-1.668, 8.025, -11.845], [1.762, 8.678, -11.762], [-0.246, 9.97, -11.761], [1.913, 2.559, -11.645], [4.055, 3.683, -11.583], [-3.951, 4.214, -11.604], [0.125, 4.109, -11.585], [1.958, 6.971, -9.975], [3.923, 5.541, -9.969], [5.873, 6.988, -9.876], [-1.924, 6.927, -9.742], [-0.075, 11.111, -9.718], [0.008, 5.57, -9.709], [-5.904, 6.832, -9.664], [-3.883, 5.582, -9.677], [1.953, 8.29, -7.907], [-1.98, 2.786, -7.868], [3.93, 4.199, -7.905], [-1.966, 8.328, -7.82], [1.987, 2.785, -7.812], [-0.01, 9.688, -7.814], [0.018, 4.133, -7.806], [-3.939, 4.134, -7.794], [-3.928, 5.542, -5.86], [0.012, -0.0, -5.873], [-0.009, 5.55, -5.874], [3.922, 5.549, -5.902], [1.957, 6.931, -5.906], [-1.976, 6.932, -5.873], [5.889, 6.93, -5.901], [-5.87, 6.934, -5.865], [-1.96, 8.317, -3.921], [1.96, 2.772, -3.921], [1.96, 8.317, -3.921], [-1.96, 2.772, -3.921], [-3.921, 4.158, -3.921], [0.0, 9.703, -3.921], [0.0, 4.158, -3.921], [3.921, 4.158, -3.921], [0.0, 0.0, -1.96], [3.921, 5.545, -1.96], [-3.921, 5.545, -1.96], [0.0, 5.545, -1.96], [-1.96, 6.931, -1.96], [-5.881, 6.931, -1.96], [1.96, 6.931, -1.96], [5.881, 6.931, -1.96], [1.96, 2.772, 0.0], [-1.96, 2.772, 0.0], [-1.96, 8.317, 0.0], [1.96, 8.317, 0.0], [0.0, 9.703, 0.0], [3.921, 4.158, 0.0], [-3.921, 4.158, 0.0], [0.0, 4.158, 0.0], [3.921, 5.545, 1.96], [0.0, 5.545, 1.96], [-7.841, 5.545, 1.96], [-3.921, 5.545, 1.96], [-5.881, 6.931, 1.96], [5.881, 6.931, 1.96], [-1.96, 6.931, 1.96], [1.96, 6.931, 1.96], [-1.96, 2.772, 3.921], [1.96, 8.317, 3.921], [1.96, 2.772, 3.921], [-1.96, 8.317, 3.921], [3.921, 4.158, 3.921], [0.0, 4.158, 3.921], [0.0, 9.703, 3.921], [-3.921, 4.158, 3.921], [-0.008, 5.543, 5.872], [-3.908, 5.541, 5.86], [3.926, 5.551, 5.9], [0.018, 0.005, 5.872], [5.893, 6.931, 5.906], [1.957, 6.928, 5.898], [-5.856, 6.933, 5.872], [-1.966, 6.934, 5.864], [-3.893, 4.133, 7.792], [0.021, 4.141, 7.812], [-0.007, 9.677, 7.804], [-1.975, 8.329, 7.81], [1.978, 2.785, 7.819], [3.926, 4.2, 7.902], [1.99, 8.328, 7.863], [-1.944, 2.745, 7.906], [-3.94, 5.583, 9.673], [-1.92, 6.834, 9.663], [0.089, 5.563, 9.715], [0.008, 11.114, 9.706], [-5.901, 6.925, 9.738], [1.982, 6.986, 9.87], [3.933, 5.542, 9.965], [5.9, 6.971, 9.975], [-0.101, 9.652, 11.581], [3.81, 3.682, 11.576], [-3.867, 4.211, 11.597], [-1.89, 8.103, 11.646], [0.27, 4.427, 11.758], [-1.739, 3.134, 11.762], [1.69, 2.482, 11.838], [2.022, 8.415, 11.87], [6.831, 5.446, 13.625], [2.834, 6.976, 13.938], [-4.75, 5.324, 13.969], [-1.283, 7.168, 13.951], [3.092, 3.609, 14.262], [-1.342, 3.175, 14.321], [1.121, 1.664, 14.394], [0.92, 9.138, 14.354], [0.76, 5.1, 14.377], [-5.766, 5.29, 16.637], [1.963, 7.182, 16.582], [2.019, 3.415, 16.797], [-0.033, 9.048, 16.934], [-0.067, 5.3, 17.012], [0.018, 1.548, 17.026], [-3.752, 7.14, 17.497], [4.036, 5.326, 17.467], [-3.814, 3.403, 17.444], [1.922, 7.15, 19.554], [-5.922, 5.285, 19.583], [1.872, 3.446, 19.684], [-1.857, 1.589, 20.276], [-1.87, 5.295, 20.283], [-1.875, 8.998, 20.28], [-3.905, 7.14, 20.415], [3.932, 5.304, 20.399], [-3.891, 3.434, 20.394], [-4.973, 7.144, 22.876], [2.862, 5.297, 22.861], [-4.963, 3.441, 22.85], [5.036, 7.114, 22.995], [-2.824, 5.302, 22.995], [-2.816, 9.013, 23.008], [-0.664, 7.15, 23.135], [7.196, 5.29, 23.143], [-0.667, 3.442, 23.127], [-1.722, 7.156, 25.6], [6.101, 5.279, 25.598], [-1.735, 3.445, 25.586], [4.075, 7.138, 25.705], [-3.757, 5.302, 25.724], [4.065, 3.443, 25.72], [0.283, 1.59, 26.423], [0.333, 5.294, 26.323], [0.285, 8.998, 26.45], [-1.844, 7.178, 28.529], [6.004, 5.254, 28.547], [-1.904, 3.44, 28.503]]}}], "run_times": ["structure search with the learned potential PET-MAD (167 atoms): 567 s on 16 vCPUs (AMD EPYC).", "r²SCAN relaxation in our DFT code (167 atoms): 932 s on 16 vCPUs (Intel Xeon).", "r²SCAN single point in our DFT code (167 atoms): 910 s on 60 vCPUs (Intel Xeon)."]}